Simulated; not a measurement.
{"formula": "TiNi14Si", "space_group": "P4/mmm", "property": "electric field gradients and quadrupole couplings", "method": {"name": "r²SCAN", "program": "our DFT code", "known_error": "In our tests on 74 crystals, none a known magnet or with a U, 83 quadrupole couplings lay typically 10% from the measured ones, but small ones can be far off, and in four salts with nearly degenerate d orbitals Fe's Mössbauer splittings were mostly 1.6 to 3 times too large."}, "notes": ["The gradients are for atoms at rest. Vzz is the tensor's principal value of largest size. A coupling is the size of eQVzz/h, for the isotope's tabulated quadrupole moment Q (Stone, IAEA, INDC(NDS)-0833, 2021). A site's number counts its element's sites in the structure's order.", "The gradients are those of the magnetic state, whose order, uneven filling of the orbitals or slight distortion can give a site a gradient or an asymmetry that the structure's symmetry forbids. Where it makes a site's atoms differ, the largest is given. An NQR line leaves out the hyperfine field of that order, which would split it.", "The remaining notes are on the crystal's structure and ground state.", "r²SCAN can give a metal moments that are too large, or that the real one lacks, and can choose the wrong order."], "caution": "Some of these results are doubtful; see the notes after them.", "values": {"sites": {"Ti": {"Vzz_1e21_V_per_m2": -1.44, "asymmetry": 0.0, "Vzz_axis": "along c", "isotope": "49Ti", "quadrupole_coupling_size_MHz": 8.62, "highest_NQR_line_MHz": 1.85}, "Ni1": {"Vzz_1e21_V_per_m2": 1.8, "asymmetry": 0.0, "isotope": "61Ni", "quadrupole_coupling_size_MHz": 7.07, "highest_NQR_line_MHz": 3.54}, "Ni2": {"Vzz_1e21_V_per_m2": -1.75, "asymmetry": 0.0, "isotope": "61Ni", "quadrupole_coupling_size_MHz": 6.87, "highest_NQR_line_MHz": 3.44}, "Ni3": {"Vzz_1e21_V_per_m2": -1.45, "asymmetry": 0.88, "isotope": "61Ni", "quadrupole_coupling_size_MHz": 5.66, "highest_NQR_line_MHz": 3.17}, "Ni4": {"Vzz_1e21_V_per_m2": -3.78, "asymmetry": 0.81, "isotope": "61Ni", "quadrupole_coupling_size_MHz": 14.8, "highest_NQR_line_MHz": 8.17}, "Ni5": {"Vzz_1e21_V_per_m2": 0.8, "asymmetry": 0.31, "isotope": "61Ni", "quadrupole_coupling_size_MHz": 3.15, "highest_NQR_line_MHz": 1.6}, "Si": {"Vzz_1e21_V_per_m2": -0.29, "asymmetry": 0.0}}}, "structure": {"cell": {"a": 4.953, "c": 6.997}, "sites": [["Ti", "1a", 0, 0, 0], ["Ni", "1b", 0, 0, 0.5], ["Ni", "1d", 0.5, 0.5, 0.5], ["Ni", "2e", 0, 0.5, 0.5], ["Ni", "2f", 0, 0.5, 0], ["Ni", "8r", 0.2533, 0.2533, 0.2523], ["Si", "1c", 0.5, 0.5, 0]], "relaxed_in": "r²SCAN", "starting_structure": "a calculated one from the Alexandria database"}, "ground_state": {"method": "r²SCAN", "program": "our DFT code", "energy_above_hull_meV_per_atom": 49, "magnetic_order": "ferromagnetic"}, "notes_on_the_results": {"notes": ["The gradient at Ni1, Ni2, Ni3, Ni4 and Ni5 is less sure than the known error says. In our repeats of gradients over 0.3 × 10²¹ V/m² that passed our other checks, our DFT code's and VASP's sizes differed by over a quarter at 17 of 48 sites of Ni and 12 of 44 of Ir, against 4% of all others.", "At Ni1, Ni2, Ni3, Ni4, Ni5 and Si, a coarser mesh of k-points may change the gradient by up to a quarter, or by 0.04 × 10²¹ V/m² where it is small.", "Where the asymmetry is near 1, Vzz's sign and axis say little."]}, "run_times": {"this_property": ["Our DFT code, r²SCAN single point with electric field gradients, 2 runs (16 atoms, spin-polarised): 51 s (1,134 k-points) and 59 s (490 k-points) on 16 vCPUs."]}}